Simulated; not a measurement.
{"formula": "Mn4Rh2As3", "space_group": "Amm2", "property": "magnetic moments under pressure", "method": {"name": "r²SCAN, from cells of slightly less and more volume with the shape and atoms relaxed, at 0 K", "program": "dft", "known_error": "In our tests of r²SCAN on three strongly magnetic metals, the net moment's fall with pressure was within 12% of the measured one in two of them, but three times too small in YFe₂, and in 29 crystals whose d ln m/d ln V was 1 or more, another meta-GGA found no magnetic order in half, and typically differed by a factor of two in the rest."}, "notes": ["r²SCAN can give V, Cr or Mn moments that are too large, or that the real metal lacks, and may then make it far too soft. In one test, on ten metals in which a third or more of the atoms were of those elements and had at least 1 μB, three bulk moduli were 24 to 43% below the measured ones, and the rest within 18%.", "The remaining notes are on the crystal's structure and ground state.", "r²SCAN can give a metal moments that are too large, or that the real one lacks, and can choose the wrong order.", "r²SCAN's large moments on Mn made several metals' volumes over 5% too large in our tests."], "values": {"log_moment_slope_with_log_volume": 0.67, "hydrostatic_bulk_modulus_GPa": 110}, "structure": {"cell": {"a": 3.715, "b": 11.24, "c": 6.552}, "sites": [["Mn", "2a", 0, 0, 0], ["Mn", "2b", 0.5, 0, 0.3438], ["Mn", "4d", 0, 0.2092, 0.401], ["Rh", "4e", 0.5, 0.1282, 0.7376], ["As", "2a", 0, 0, 0.5965], ["As", "4e", 0.5, 0.1674, 0.1081]], "relaxed_in": "r²SCAN", "starting_structure": "a calculated one, made by putting other elements into a structure from the Materials Project or the Crystallography Open Database and relaxing it with the learned potential PET-OMat"}, "ground_state": {"method": "r²SCAN", "program": "dft", "energy_above_hull_meV_per_atom": 10, "magnetic_order": "ferrimagnetic"}, "notes_on_the_results": {"notes": ["With 2% less and more volume (steps of 0.02 in ln V), and the shape and atoms relaxed, in the same magnetic order, the pressure changes by +2.29 and −2.11 GPa, which is a bulk modulus of 110 GPa. Each 1% of volume changes a by 0.43%, b by 0.19% and c by 0.38%.", "The integral of the spin density's size, which is 1.89 μB per atom, changes by −1.38% when squeezed and by +1.29% when stretched, so d ln m/d ln V is 0.67. The net moment changes by −0.006 and +0.016 μB per formula unit."]}, "run_times": {"this_property": ["r²SCAN relaxation in a fixed cell, 6 runs (9 atoms, 704 k-points, spin-polarised): from 47 s (3 steps) to 70 s (4 steps) on 16 vCPUs, summing to 5.7 min."]}}